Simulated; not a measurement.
{"formula": "AgHg2GaS4", "space_group": "I-42m", "property": "point defect", "of": {"defect": "Mn on Ga's site"}, "method": {"name": "r²SCAN supercell at one k-point, searched from several starting structures in PBEsol, corrected for its size, and set against HSE06's band edges", "program": "VASP 6.6.1, with our DFT code for the band edges and the permittivity, and pydefect 0.10.1 for the correction", "known_error": "Twenty-nine levels of Ti to Cu, nearly all in tetrahedral semiconductors, were 0.2 eV from measured ones on average, but both in gaps of over 3.5 eV were 0.8 too high; formation energies were 0.5 eV off for Schottky and Frenkel pairs, nearly all in halides, and a like calculation of neutral oxygen vacancies was 0.8 eV off."}, "notes": ["Charges from +4 to −2 were calculated, in a supercell of 48 atoms whose images lie 10.8 Å apart. There, at one mean-value k-point, away from Γ, VASP relaxed 37 defect structures with PBEsol, and then, with r²SCAN, the best at each charge that the defect held. A relaxation stops, often at its first step in the second functional, once it is predicted to gain under 4 meV more in the first or 8 meV in the second, and that gain is counted. One that runs out of steps may have up to 50 meV left. The size correction (after Kumagai and Oba) uses a static permittivity of 13.5 to 19.1 by axis, from our DFT code's perturbation theory with r²SCAN. That functional gives this crystal a direct gap of only 0.53 eV, so the permittivity is a rough one, from a coarse k-mesh that avoids the points of high symmetry.", "The remaining notes are on the crystal's structure and ground state.", "r²SCAN puts Cu's and Ag's filled d levels too high, so such a compound's gap is typically 0.6 to 1.1 eV too narrow, and can close."], "caution": "Some of these results are doubtful; see the notes after them.", "values": {"host_band_gap_eV": 1.19, "stable_charges": [2, 1, 0, -1], "further_charges_may_be_stable": true, "transition_levels": [{"charges": "+2/+1", "above_valence_band_eV": 0.14, "below_conduction_band_eV": 1.05}, {"charges": "+1/0", "above_valence_band_eV": 0.49, "below_conduction_band_eV": 0.7}, {"charges": "0/-1", "above_valence_band_eV": 0.72, "below_conduction_band_eV": 0.46}], "formation_energy_with_fermi_level_at_valence_band_top_eV": {"+2": -0.08, "+1": 0.06, "0": 0.55, "-1": 1.27}, "formation_energy_with_fermi_level_in_mid_gap_eV": 0.55, "growth_for_these_energies": {"favours_the_defect": "most", "chemical_potentials_from_elements_at_0_K_eV": {"Mn": -2.11, "Ga": -2.14}, "in_equilibrium_with": ["the phases into which the crystal would decompose, in its place", "solid HgS from the Materials Project", "solid AgGaS₂ from the Materials Project", "solid MnS from the Materials Project", "solid Ag₂HgS₂ from Alexandria", "solid AgMn₂S₄ (structure by analogy)"]}, "unpaired_electrons": {"+2": 2, "+1": 3, "0": 4, "-1": 5}, "capture_of_a_carrier": {"charge_before": 1, "captures": "electron", "zero_phonon_line_eV": 0.7, "relaxation_energy_eV": 0.21, "mean_phonon_energy_meV": 28, "huang_rhys_factor": null, "classical_barrier_to_nonradiative_capture_eV": null, "emission_peak_if_radiative_eV": 0.49, "emission_width_at_300_K_eV": 0.26}}, "structure": {"cell": {"a": 5.841, "c": 11.124}, "sites": [["Ag", "2a", 0, 0, 0], ["Hg", "4d", 0, 0.5, 0.25], ["Ga", "2b", 0, 0, 0.5], ["S", "8i", 0.2304, 0.2304, 0.3856]], "relaxed_in": "r²SCAN", "starting_structure": "a calculated one, made by putting other elements into a structure from the Materials Project or the Crystallography Open Database and relaxing it with the learned potential PET-OMat"}, "ground_state": {"method": "r²SCAN", "program": "our DFT code", "energy_above_hull_meV_per_atom": 18, "magnetic_order": "none"}, "notes_on_the_results": {"notes": ["Aligned by the mean electrostatic potential, HSE06's valence-band top lies 0.43 eV below r²SCAN's, and its conduction-band bottom 0.24 eV above r²SCAN's, whose gap is 0.52 eV with the supercell's settings. These values leave out spin–orbit coupling, which hardly changes the ground state's gap. Unless it is said below, a deep level stays put while those edges move, so its depth changes by that edge's shift.", "At a charge of +2, with two unpaired electrons and 76% of the atoms' spin on one Mn, it has 4 S at 2.19 Å, where Ga had 4 S at 2.29 Å. At a charge of +1, with three unpaired electrons and 82% of the atoms' spin on one Mn, it has 4 S at 2.27 to 2.30 Å, where Ga had 4 S at 2.29 Å. At a charge of 0, with four unpaired electrons and 90% of the atoms' spin on one Mn, it has 4 S at 2.30 to 2.34 Å, where Ga had 4 S at 2.29 Å. At a charge of −1, with five unpaired electrons and 95% of the atoms' spin on one Mn, it has 4 S at 2.38 Å, where Ga had 4 S at 2.29 Å.", "These energies put the crystal 18 meV per atom above its competing phases of other formulas, which is within the functional's error, so it is taken as level with them, which narrows the chemical potentials' range or fixes them.", "At a charge of +1 the defect can capture an electron from the conduction-band bottom, which frees 0.70 eV. The atoms then move, by 2.4 amu^½ Å in mass-weighted distance, and give 0.21 eV to phonons, so the emission peaks at 0.49 eV. Of that relaxation, 0.11 eV is the correction for the cell's size, mostly for the ions' polarisation beyond it. The motion and its forces are only those within the cell. By the forces that set off that motion, the phonons' mean energy is 28 meV. That makes the band 0.18 eV wide at half its height in the cold, and 0.26 eV at 300 K. The classical barrier to capture and the Huang–Rhys factor are too sensitive to the small forces that were left on the initial structure to be given. Any error in HSE06's gap passes into these energies. Stiff modes rule the phonons' mean energy, so a Huang–Rhys factor made from it would be a lower bound. This isn't the light of a transition within Mn's own d or f shells, which wasn't calculated. In our tests in GaN, this method's emission peaks were 0.15 to 0.9 eV too low.", "Where Mn has a partly filled d or f shell, its levels are less sure, since r²SCAN misplaces such a shell. At a charge of +4 a state with two unpaired electrons lay lowest in PBEsol, but had some of its charge in a band. So the one that was kept, with no unpaired electrons, may be an excited state, and that charge more stable than it seems. That near the valence-band top, and at so high a charge, (+2/+1) may not lie in the gap at all, given the error of the correction for the cell's size.", "With the Fermi level at the valence-band top, the formation energy is 1.00 eV at a charge of +4 and 5.27 eV at −2. By these runs those charges are never stable, and in a larger cell the defect may not keep them.", "Elemental Mn is taken as antiferromagnetic, body-centred cubic δ-Mn. That came out below α-Mn, the real form at room temperature, in the collinear magnetic orders that we calculated. With the Fermi level less than 0.04 eV above the valence-band top its energy is below zero, so it would form until it had pushed the Fermi level back.", "The level (+2/+1) lies inside r²SCAN's own valence band, and would leave the gap if it moved with that edge to HSE06's. The charge 0 is stable by only 0.12 eV, which is within this method's error, so it may not be stable at all. Only the nearest neighbours are listed, so longer bonds may be left out."]}, "run_times": {"this_property": ["Our DFT code, HSE06 single point with band energies (8 atoms, 75 k-points, bands at 1 k-point): 32 s on 16 vCPUs (AMD EPYC).", "Our DFT code, r²SCAN single point with band energies (8 atoms, 5×5×5 k-mesh, bands at 4 k-points): 8 s on 4 vCPUs (AMD EPYC).", "Our DFT code, r²SCAN DFPT permittivity and Born charges with their ground state (8 atoms, 75 k-points): 8.0 min on 4 vCPUs (AMD EPYC).", "Our DFT code, r²SCAN DFPT Γ-point phonons with their ground state (8 atoms, 75 k-points): 7.8 min on 16 vCPUs (AMD EPYC).", "pydefect, finite-size charge corrections, 40 runs: 2 to 3 s each on 4 vCPUs, summing to 1.7 min.", "Its runs, timed or not, include those on the perfect crystal, and any on an element, but not those behind its hull of competing phases."]}}